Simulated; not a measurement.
{"formula": "KHgInCl6", "space_group": "P-31c", "property": "effective masses", "method": {"name": "r²SCAN+rVV10 without spin–orbit coupling or phonons, as the bare bands' conductivity masses, averaged over each edge's carriers at 300 K", "program": "The DFT code and BoltzTraP2 26.3.1", "known_error": "We have no test on bands as narrow as its holes', whose masses depend strongly on the functional, and whose real carriers often hop as small polarons, while in our tests the electrons' masses of 12 semiconductors were 8% off HSE06's."}, "notes": ["A carrier's mass is the harmonic mean over directions.", "The distance to the next band is the least at one k-point, among the states within 0.1 eV of the edge.", "Spin–orbit coupling on its heavy atoms can change the masses markedly.", "Values are capped at 50 mₑ. A heavier mass is only rough, and the interpolation's noise can make it far too light.", "Coordinates of k are in the reciprocal axes of the conventional cell.", "The remaining notes are on the crystal's structure and ground state.", "The gap of a halide in r²SCAN+rVV10 is typically 25 to 35% too narrow, by our tests."], "values": {"electron_mass_mₑ": 0.66, "electron_masses_by_direction_mₑ": {"in the ab plane": 0.62, "along c": 0.77}, "electron_density_of_states_mass_mₑ": 0.63, "effective_density_of_conduction_states_at_300_K_per_cm3": 1.3e+19, "conduction_bottom_at": "Γ", "distance_to_the_next_conduction_band_eV": 0.24, "hole_mass_mₑ": 10, "hole_masses_by_direction_mₑ": {"in the ab plane": 7.2, "along c": "over 50"}, "hole_density_of_states_mass_mₑ": 20, "effective_density_of_valence_states_at_300_K_per_cm3": 2.3e+21, "valence_top_at": "near k = (0.33, 0.33, 0.16)", "distance_to_the_next_valence_band_eV": 0.0}, "structure": {"cell": {"a": 6.745, "c": 13.17}, "sites": [["K", "2b", 0, 0, 0], ["Hg", "2c", "1/3", "2/3", 0.25], ["In", "2d", "2/3", "1/3", 0.25], ["Cl", "12i", 0.0162, 0.377, 0.6376]], "relaxed_in": "r²SCAN+rVV10", "starting_structure": "a calculated one from the Alexandria database"}, "ground_state": {"method": "r²SCAN+rVV10", "program": "dft", "energy_above_hull_meV_per_atom": 16, "magnetic_order": "none"}, "notes_on_the_results": {"notes": ["The valence band comes within 0.02 eV of its top at Γ too.", "Holes, whose edge lies at a point near k = (0.33, 0.33, 0.16): 7.16 mₑ in the ab plane and 130 along c, with a harmonic mean of 10.4. Their band comes within 0.02 eV of that edge at Γ, where the gap counts as direct. Their density-of-states mass, with all bands and valleys, is 20.3 mₑ. At the edge's own wavevector, the next band lies 0.02 eV lower. Among the states within 0.1 eV of the edge, that vertical distance falls to zero."]}, "run_times": {"this_property": ["r²SCAN+rVV10 single point with band energies, 5 runs (18 atoms, 32 k-points): from 7 s (bands at 27 k-points) to 75 s (bands at 320 k-points) on 16 vCPUs (Intel Xeon), summing to 3.0 min.", "r²SCAN+rVV10 single point with band energies (18 atoms, 32 k-points, bands at 1 k-point): 16 s on 4 vCPUs (Intel Xeon).", "BoltzTraP2, band interpolation and Boltzmann transport (18 atoms, 6 bands, 113 irreducible k-points): 4 s on 4 vCPUs (AMD EPYC).", "Together these used 49 vCPU-minutes."]}}